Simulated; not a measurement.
{"formula": "Ga2O3", "space_group": "R-3c", "property": "infrared spectrum", "method": {"name": "r²SCAN, from the harmonic vibrations at Γ and the Born charges", "program": "dft", "known_error": "In our tests of r²SCAN on 200 measured infrared and Raman lines of 41 crystals, half of the frequencies were within 1.6% and nine in ten within 7%, soft ones worst, but no intensity was compared with a measurement."}, "notes": ["By symmetry, the optical modes are 2A1g + 5Eg, seen in Raman spectra alone; 2A2u + 4Eu, seen in infrared spectra alone; and 2A1u + 3A2g, seen in neither.", "The lines are at their harmonic, transverse frequencies. Stability away from Γ wasn't calculated. Only some are described one by one, mostly the strongest. Intensities are areas, averaged over directions and for a mole of the formula as it's written. A relative one has the largest as 100, and is null where symmetry forbids the line. Brackets give the direction of the field that is absorbed. Only the main shares of the kinetic energy are given. A line with no motion named may still stretch bonds.", "The remaining notes are on the crystal's structure and ground state.", "The measured crystal that matches it was made under high pressure, and may be only metastable at normal pressure.", "A real form can lie above another if it is made at high pressure or temperature. DFT can also misrank two forms, as r²SCAN puts rutile above anatase, and hcp Co above bcc.", "The gap in r²SCAN is typically 20 to 30% too narrow, by our tests."], "caution": "Some of these results are doubtful; see the notes after them.", "structure": {"cell": {"a": 4.984, "c": 13.443}, "sites": [["Ga", "12c", 0, 0, 0.1446], ["O", "18e", 0.3036, 0, 0.25]], "relaxed_in": "r²SCAN", "starting_structure": "a measured one from the Crystallography Open Database"}, "values": {"infrared_active_lines": 6, "strongest_line_cm-1": 468, "its_intensity_km_per_mol": 1310, "total_intensity_km_per_mol": 3616, "highest_polar_longitudinal_frequency_cm-1": 704, "lines": [{"frequency_cm-1": 158, "symmetry": "A2g", "relative_intensity": null, "raman_active": false, "kinetic_energy": "Ga 99%"}, {"frequency_cm-1": 223, "symmetry": "Eu (⊥ c)", "relative_intensity": 0, "raman_active": false, "kinetic_energy": "Ga 95%"}, {"frequency_cm-1": 272, "symmetry": "A2u (∥ c)", "relative_intensity": 70, "raman_active": false, "kinetic_energy": "O 77%, Ga 23%"}, {"frequency_cm-1": 333, "symmetry": "Eu (⊥ c)", "relative_intensity": 81, "raman_active": false, "kinetic_energy": "O 84%, Ga 16%"}, {"frequency_cm-1": 468, "symmetry": "Eu (⊥ c)", "relative_intensity": 100, "raman_active": false, "kinetic_energy": "O 88%", "motion": "stretches Ga–O"}, {"frequency_cm-1": 540, "symmetry": "A2u (∥ c)", "relative_intensity": 22, "raman_active": false, "kinetic_energy": "O 98%", "motion": "stretches Ga–O"}, {"frequency_cm-1": 564, "symmetry": "Eu (⊥ c)", "relative_intensity": 3, "raman_active": false, "kinetic_energy": "O 97%", "motion": "stretches Ga–O"}, {"frequency_cm-1": 700, "symmetry": "A2g", "relative_intensity": null, "raman_active": false, "kinetic_energy": "O 100%", "motion": "stretches Ga–O"}], "all_absorbing_lines_cm-1": [223, 272, 333, 468, 540, 564], "their_relative_intensities": [0, 70, 81, 100, 22, 3]}, "ground_state": {"method": "r²SCAN", "program": "dft", "energy_above_hull_meV_per_atom": 18, "magnetic_order": "none"}, "notes_on_the_results": {"notes": ["The measured lines, matched by symmetry and order, are as quoted by Devamanoharan et al. (PMC11007711).", "The second strongest line, at 333 cm⁻¹, is 81% as strong as the strongest, so a small error could make them change places.", "The Born charges, as means over directions and each element's atoms, are 3.29 for Ga and −2.19 for O.", "The remaining notes are on the crystal's structure and ground state.", "The crystal lies 18 meV per atom above another structure of this formula, a measured one (COD 2004987) in space group C2/m."]}, "run_times": {"this_property": ["r²SCAN DFPT Γ-point phonons, permittivity and Born charges with their ground state (10 atoms, 98 k-points, 128-point k-mesh for the field's response in a reduced basis): 3.2 min on 4 vCPUs (AMD EPYC 9R45)."]}}